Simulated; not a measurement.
{"formula": "C17H18FeO", "space_group": "P1", "property": "spin–orbit splittings at the band edges", "method": {"name": "r²SCAN with spin–orbit coupling", "program": "dft", "known_error": "In our tests on 11 semiconductors with no atom heavier than tellurium, r²SCAN's split-off energies were typically 5% under the measured ones (in Carrier and Wei, arXiv:cond-mat/0403409), while its gaps are usually too narrow, and its spin splittings have had only one test against measurement (Sakano et al., arXiv:1205.3005)."}, "notes": ["The bands, and so the gap, were made self-consistent with spin–orbit coupling, with no atom moved.", "Coordinates of k are in the reciprocal axes of the conventional cell."], "caution": "The crystal's structure or ground state is in some doubt; see the notes after the results.", "structure": {"cell": {"a": 7.757, "b": 9.393, "c": 9.697, "alpha": 101.48, "beta": 102.01, "gamma": 107.66}, "sites": [["Fe", "1a", -0.0045, 0.0024, -0.0025], ["Fe", "1a", 0.4604, 0.4028, 0.7439], ["H", "1a", 0.0822, 0.0851, 0.303], ["H", "1a", 0.0676, 0.6112, 0.7175], ["H", "1a", 0.0872, 0.5637, 0.1169], ["H", "1a", 0.0848, 0.2924, 0.7516], ["H", "1a", 0.1301, 0.4093, 0.46], ["H", "1a", 0.1162, 0.8263, 0.2241], ["H", "1a", 0.1531, 0.0624, 0.7685], ["H", "1a", 0.1847, 0.3149, 0.1731], ["H", "1a", 0.2674, 0.6265, 0.0334], ["H", "1a", 0.2741, 0.1035, 0.543], ["H", "1a", 0.3242, 0.8338, 0.7055], ["H", "1a", 0.3589, 0.2955, 0.9755], ["H", "1a", 0.381, 0.074, 0.0249], ["H", "1a", 0.3798, 0.7075, 0.5726], ["H", "1a", 0.3715, 0.356, 0.4363], ["H", "1a", 0.4119, 0.0319, 0.3306], ["H", "1a", 0.5009, 0.9738, 0.1852], ["H", "1a", 0.5596, 0.1476, 0.7754], ["H", "1a", 0.5624, 0.7256, 0.853], ["H", "1a", 0.5436, 0.3635, 0.2392], ["H", "1a", 0.6558, 0.5626, 0.0371], ["H", "1a", 0.6224, -0.0126, 0.9107], ["H", "1a", 0.6858, 0.7758, 0.4731], ["H", "1a", 0.682, 0.3319, 0.1222], ["H", "1a", 0.7156, 0.549, 0.6029], ["H", "1a", 0.7168, 0.2788, 0.2876], ["H", "1a", 0.7434, 0.1188, 0.4775], ["H", "1a", 0.7357, 0.8852, 0.1427], ["H", "1a", 0.8064, 0.0563, 0.6352], ["H", "1a", 0.8361, 0.4225, 0.8129], ["H", "1a", 0.803, 0.6201, 0.2727], ["H", "1a", 0.8269, 0.8192, 0.7069], ["H", "1a", 0.8568, 0.6786, 0.9218], ["H", "1a", 0.9286, 0.0426, 0.503], ["H", "1a", 0.9037, 0.2512, 0.9284], ["H", "1a", 0.9262, 0.3693, 0.522], ["C", "1a", 0.043, 0.4624, 0.5115], ["C", "1a", 0.0528, 0.2166, 0.1356], ["C", "1a", 0.1125, 0.7262, 0.4935], ["C", "1a", 0.1206, 0.9824, 0.8335], ["C", "1a", 0.1464, 0.8612, 0.0199], ["C", "1a", 0.1655, 0.5804, 0.6606], ["C", "1a", 0.2137, 0.821, 0.1582], ["C", "1a", 0.2204, 0.385, 0.8038], ["C", "1a", 0.2209, 0.6559, 0.1311], ["C", "1a", 0.2422, 0.9871, 0.9686], ["C", "1a", 0.2665, 0.7249, 0.6178], ["C", "1a", 0.2849, 0.5263, 0.7635], ["C", "1a", 0.3659, 0.3864, 0.922], ["C", "1a", 0.3732, 0.6648, 0.2616], ["C", "1a", 0.4041, 0.2036, 0.5844], ["C", "1a", 0.4142, 0.9302, 0.2544], ["C", "1a", 0.4553, 0.3351, 0.5284], ["C", "1a", 0.4725, 0.6143, 0.8571], ["C", "1a", 0.4946, 0.8305, 0.3307], ["C", "1a", 0.5223, 0.5281, 0.9547], ["C", "1a", 0.5572, 0.2255, 0.7073], ["C", "1a", 0.6392, 0.4385, 0.617], ["C", "1a", 0.6535, 0.8712, 0.4398], ["C", "1a", 0.6851, 0.3657, 0.2379], ["C", "1a", 0.7029, 0.3706, 0.7275], ["C", "1a", 0.7544, 0.0444, -0.003], ["C", "1a", 0.7889, 0.0314, 0.5167], ["C", "1a", 0.8132, 0.9906, 0.1202], ["C", "1a", 0.8256, 0.5247, 0.3125], ["C", "1a", 0.9029, 0.1838, 0.0065], ["C", "1a", 0.9493, 0.8528, 0.8001], ["C", "1a", 0.9652, 0.7785, 0.9146], ["C", "1a", 0.9788, 0.5633, 0.4262], ["C", "1a", 0.9973, 0.0971, 0.2055], ["O", "1a", 0.0991, 0.8406, 0.4575], ["O", "1a", 0.3938, 0.555, 0.3034]], "relaxed_in": "r²SCAN+rVV10", "starting_structure": "a measured one from the Crystallography Open Database"}, "values": {"r²SCAN_gap_without_the_coupling_eV": 1.91, "r²SCAN_gap_with_the_coupling_eV": 1.89, "valence_top_at": "zone-boundary point k = (0.5, 0, −0.5)", "conduction_bottom_at": "Γ", "valence_spin_splitting_meV": 0, "valence_spin_splitting_coefficient_α_eV_Å": "under 0.05", "conduction_spin_splitting_meV": 0, "conduction_spin_splitting_coefficient_α_eV_Å": "under 0.05"}, "ground_state": {"method": "r²SCAN+rVV10", "program": "dft", "energy_above_hull_meV_per_atom": 182, "magnetic_order": "none"}, "notes_on_the_results": {"notes": ["Without the coupling, the valence edge at the zone-boundary point k = (0.5, 0, −0.5) has three levels within 61 meV. With it, the second pair of levels there lies 17 meV lower than the first, and the third 110 meV lower. The closest fit to one threefold level has a split-off energy of 92 meV. That doesn't count as a value, since without the coupling another level lies only 41 meV beyond them, and may be among those pairs.", "Without the coupling, the conduction edge isn't a threefold level that lies clear of the other bands, so it gets no split-off energy.", "Spins at the valence edge: the band's two branches lie within 1 meV of each other. Near the zone-boundary point k = (0.5, 0, −0.5) they have no splitting that is linear in k, or one with a coefficient under 0.05 eV Å. The fit gives about 0.006, which is too small to be resolved here.", "Spins at the conduction edge: the band's two branches lie within 1 meV of each other. Near Γ they have no splitting that is linear in k, or one with a coefficient under 0.05 eV Å.", "The remaining notes are on the crystal's structure and ground state.", "Its volume ends 5% smaller than in the measured structure from which it began. The calculation leaves out thermal and zero-point expansion.", "In our tests on crystals of molecules, so narrow a gap in r²SCAN+rVV10 was typically 40 to 50% narrower than HSE06's."]}, "run_times": {"this_property": ["r²SCAN single point, 2 runs (74 atoms): 21 s (18 k-points) and 70 s (72 k-points) on 16 vCPUs (Intel Xeon).", "r²SCAN single point with band energies, 2 runs (74 atoms, 18 k-points): 25 s (bands at 29 k-points) and 31 s (bands at 77 k-points) on 16 vCPUs (AMD EPYC).", "r²SCAN+SOC single point with band energies (74 atoms, 18 k-points, with a search for the band edges over many further k-points): 2.7 min on 16 vCPUs (Intel Xeon).", "Together these used 82 vCPU-minutes."]}}